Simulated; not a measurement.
{"formula": "Sc3P2", "space_group": "Pnma", "property": "Bader charges", "method": {"name": "r²SCAN, with Bader's analysis of the density", "program": "our DFT code", "known_error": "In our tests on over 100 crystals, our DFT code's and VASP's mean charges of an element differed by 0.01 e in the median, and by about 0.3 e at most, in perchlorates, where our DFT code's match a calculation with all the electrons."}, "notes": ["Sites are numbered by element in the order of the structure's list, and are given only where an element's atoms differ by 0.05 e or more.", "A Bader charge is not an oxidation state: in a salt it's usually smaller, and in an alloy it also counts how the atoms share the space.", "Our own script averages the atoms' charges, and gives any maximum of the density on a bond between two like atoms of a non-metal or metalloid to those atoms.", "Electrons between the atoms, as in an electride, count as an atom's unless the density has a maximum there."], "caution": "The crystal's structure or ground state is in some doubt; see the notes after the results.", "structure": {"cell": {"a": 10.166, "b": 3.724, "c": 10.05}, "sites": [["Sc", "4c", 0.0463, 0.25, 0.133], ["Sc", "4c", 0.2241, 0.25, 0.8006], ["Sc", "4c", 0.3743, 0.25, 0.0622], ["P", "4c", 0.3137, 0.25, 0.4979], ["P", "4c", 0.4886, 0.25, 0.8204]], "relaxed_in": "r²SCAN", "starting_structure": "a calculated one from the Materials Project"}, "values": {"mean_charges_e": {"Sc": 1.39, "P": -2.08}, "charges_of_unlike_sites_e": {"Sc1": 1.52, "Sc2": 1.39, "Sc3": 1.25}, "mean_basin_volumes_Å3": {"Sc": 12.8, "P": 28.4}}, "ground_state": {"method": "r²SCAN", "program": "our DFT code", "energy_above_hull_meV_per_atom": 19, "magnetic_order": "ferromagnetic", "kind_of_order_is_decided_in_this_method": false}, "notes_on_the_results": {"notes": ["The remaining notes are on the crystal's structure and ground state.", "The crystal lies 19 meV per atom above another structure of this formula, one from the Materials Project in space group Pnma too but with its atoms arranged differently.", "The magnetic order is undecided, since the lowest states are too close to rank with confidence. DFT often gives a metal weak moments that the real one lacks, so this one's may not be real."]}, "run_times": {"this_property": ["Our DFT code, r²SCAN single point with Bader charges (20 atoms, 240 k-points, spin-polarised): 60 s on 16 vCPUs (AMD EPYC)."]}}